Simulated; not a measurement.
{"material": "amorphous Ge₃₁Se₄₆S₂₃", "nominal_atomic_percent": {"Ge": 31.0, "S": 23.0, "Se": 46.0}, "how_its_cells_were_made": "A learned potential (a NEP) cooled 6 melts of about 100 atoms (starting temperature 1200 K) at 0.7 K/ps, under 0.3 GPa, and another, PET-MAD, annealed them. VASP, in r²SCAN+rVV10 without spin, then relaxed each glass's atoms and volume at 0 K. The melts were cooled under a load, which was chosen to bring six trial glasses near their measured densities. So fast a quench leaves more disorder than a real glass has, and the composition may really crystallise or unmix.", "cells": 6, "density": {"method": "The volume that VASP's r²SCAN+rVV10 gave after the learned potential's quench.", "known_error": "It was about 4% under the measured density in 32 chalcogenide glasses and films.", "g_per_cm3": 3.55}, "thermal_conductivity": {"method": "Calculated by the harmonic theory of Allen and Feldman, in r²SCAN+rVV10 without spin, by our plane-wave PAW DFT code. That relaxed each cell's atoms again at its volume, to 0.003 eV/Å, and found its force constants by perturbation theory, at 300 eV and Γ. They were interpolated to 4×4×4 wavevectors, with the long-ranged forces of the Born charges. A mode's diffusivity sums its couplings to the others by the heat flux, and we gave that sum's delta function a Gaussian's standard deviation of 0.48 to 0.5 meV, which is four spacings of the lower half of the modes. The modes have Bose–Einstein statistics, and the structure is frozen at every temperature. Anharmonicity, the long free paths of sound waves, any electrons' heat and a film's interfaces are left out.", "known_error": "It usually reads low, and it failed its check on changes. For about 35 chalcogenide glasses and films at room temperature, it gave a median of about 0.75 of the measured value, and 0.6 to 1.15 for eight in ten. Most bulk selenides read about 0.7, as did Ge₂Sb₂Te₅, the best-measured film, while one laboratory's films and two Te-rich glasses mostly read high. It followed the changes among bulk Ge–Ga–Se glasses, but among like tellurides it did worse than assuming none. Other temperatures are unchecked, and many such glasses soften or crystallise below 600 K.", "numerical_tests": "In tests on about ten chalcogenide cells, another k-point moved the value at 300 K by up to 4%, and the recommended 500 eV by about 1% at most. Leaving out the Born charges' forces lowered it by 2 to 6%. VASP's force constants, with our own sum, gave 7% more in one cell. Twice the atoms moved GeSe₂'s by −1 ± 3%.", "at_300_k_w_per_m_k": 0.148, "its_standard_error_over_the_cells": 0.004, "by_cell_at_300_k_w_per_m_k": {"1": 0.15, "2": 0.146, "3": 0.16, "4": 0.152, "5": 0.146, "6": 0.131}, "thermal_diffusivity_at_300_k_mm2_per_s": 0.12, "by_temperature_w_per_m_k": {"100 K": 0.128, "150 K": 0.138, "200 K": 0.143, "250 K": 0.146, "300 K": 0.148, "400 K": 0.149, "500 K": 0.15, "600 K": 0.151}}, "minimum_thermal_conductivity": {"method": "Cahill and Pohl's formula, for comparison, with the speeds of sound from Voigt's averages of VASP's r²SCAN+rVV10 elastic constants. For those a learned potential proposed how the ions follow a strain.", "known_error": "It reads high. For about 35 chalcogenides, the value at 300 K was a median 1.3 times the measured one, and 1.1 to 2.1 for eight in ten. Such cells' Young's moduli average about 14% under the measured ones, so the speeds are probably a little low.", "longitudinal_and_transverse_speeds_km_per_s": [2.23, 1.25], "at_300_k_w_per_m_k": 0.26, "at_high_temperature_w_per_m_k": 0.27}, "thermodynamics": {"method": "Our harmonic sums over the same r²SCAN+rVV10 modes of our DFT code, at constant volume.", "known_error": "They weren't checked against measurements. They leave out anharmonicity, expansion, the glass transition and the configurational entropy.", "heat_capacity_j_per_g_k": {"100 K": 0.228, "150 K": 0.284, "200 K": 0.316, "250 K": 0.335, "300 K": 0.346, "400 K": 0.359, "500 K": 0.365, "600 K": 0.368}, "vibrational_entropy_at_300_k_j_per_k_and_mole_of_atoms": 36.6, "zero_point_energy_mev_per_atom": 33.7}, "vibrations": {"method": "Our sums over the same harmonic r²SCAN+rVV10 modes and Allen–Feldman diffusivities of our DFT code, with the cells pooled. A participation ratio is 1 where all atoms share a mode's energy equally.", "known_error": "They weren't checked against measurements. In four cells of various glasses, VASP's wavenumbers agreed within about 5 cm⁻¹ (root mean square). So small a cell describes the lowest band poorly, and overstates a localised mode's participation ratio.", "columns": ["per cent of the modes", "their mean diffusivity in mm²/s", "per cent of the conductivity at 300 K", "their mean participation ratio at Γ", "per cent of the infrared intensity at Γ, by the Born charges of every cell"], "by_wavenumber_per_cm": {"0 to 50": [13.0, 0.332, 39.1, 0.41, 0.5], "50 to 100": [21.6, 0.179, 34.8, 0.42, 2.1], "100 to 150": [15.7, 0.104, 14.4, 0.35, 4.4], "150 to 200": [7.3, 0.044, 2.7, 0.17, 3.5], "200 to 250": [9.7, 0.017, 1.4, 0.11, 11.8], "250 to 300": [12.5, 0.038, 3.8, 0.15, 25.5], "300 to 350": [8.1, 0.025, 1.5, 0.1, 18.7], "350 to 400": [8.0, 0.036, 2.0, 0.08, 27.3], "400 to 450": [4.0, 0.013, 0.3, 0.05, 6.3], "500 to 550": [0.1, 0.0, 0.0, 0.02, 0.0]}}, "dielectric_response": {"method": "Perturbation theory in r²SCAN+rVV10 by our DFT code, on one shifted k-point, with the ions' part from the harmonic modes at Γ. One soft mode can dominate that part in a cell, so these are medians over every cell.", "known_error": "These weren't checked against measurements, and defect levels in a quenched cell's gap can inflate them. In 99 chalcogenide cells the electronic constant was a median 6% above that of a method in VASP, and the static one 9%.", "electronic_dielectric_constant": 5.39, "static_dielectric_constant": 7.32, "mean_born_charges_e": {"Ge": 2.44, "S": -1.36, "Se": -0.95}}, "run_times": ["r²SCAN+rVV10 relaxation, perturbation theory with a field and Allen–Feldman sums in our DFT code, 6 runs (100 atoms): 809 to 1,075 s each on 16 vCPUs (AMD EPYC)."]}